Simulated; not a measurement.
{"formula": "Zr5NbRu4", "space_group": "P4/mmm", "property": "relaxed structure and formation energy", "method": {"name": "r²SCAN", "program": "dft", "known_error": "On alloys and other crystals with few anions or none in our tests, it missed measured formation enthalpies by 0.05 eV per atom and volumes by 1.5% on average. Its competing phases and elements may have used any of our builds. Put on one zero, their energies agreed within 0.13 meV per atom in nine of ten, but about one magnetic run in fifty ended in another state."}, "notes": ["A learned potential took the relaxation's first steps, and DFT finished it. No distortion of lower symmetry was looked for, except any that an order of spins or orbitals brings, so the crystal may be unstable against one.", "The hull is built from a list of measured and predicted phases of these elements, in the same method. Most of those were relaxed by a learned potential and then loosely by DFT, which in a few left the potential's cell as it was.", "In our tests the cohesive energies of 22 transition metals missed by 0.4 eV per atom on average, and a compound carries its elements' errors in proportion.", "The states at the Fermi level are averaged over about 0.1 eV.", "A label such as Zr1 counts that element's sites, in the structure's order.", "The formation energy is relative to ω-Zr (lower in r²SCAN than its usual form), bcc Nb and hcp Ru.", "Our list of phases has no other structure of this formula, so none was compared."], "structure": {"cell": {"a": 3.263, "c": 16.829}, "sites": [["Zr", "1a", 0, 0, 0], ["Zr", "2g", 0, 0, 0.1943], ["Zr", "2g", 0, 0, 0.3877], ["Nb", "1d", 0.5, 0.5, 0.5], ["Ru", "2h", 0.5, 0.5, 0.0968], ["Ru", "2h", 0.5, 0.5, 0.2901]], "relaxed_in": "r²SCAN", "before_relaxation": {"source": "a calculated one from the Alexandria database", "space_group": "P4/mmm", "cell": {"a": 3.277, "c": 16.924}, "sites": [["Zr", "1a", 0, 0, 0], ["Zr", "2g", 0, 0, 0.1947], ["Zr", "2g", 0, 0, 0.3883], ["Nb", "1d", 0.5, 0.5, 0.5], ["Ru", "2h", 0.5, 0.5, 0.0971], ["Ru", "2h", 0.5, 0.5, 0.2908]]}}, "values": {"formation_energy_eV_per_atom": -0.55, "energy_above_hull_meV_per_atom": 26, "cohesive_energy_eV_per_atom": 6.56, "band_gap_eV": 0.0, "states_at_fermi_level_per_eV_per_atom": 0.45, "unenhanced_sommerfeld_coefficient_mJ_per_K2_per_mol_of_atoms": 1.07, "density_g_per_cm3": 8.83, "volume_Å3_per_atom": 17.92, "magnetic_order": "none", "dimensions_of_bonding": 3, "is_polar": false, "nearest_neighbours_Å": {"Zr–Ru": 2.81, "Zr–Nb": 2.98}, "neighbours": {"Zr1": "8 Ru at 2.82 Å and 6 Zr (4 at 3.26 and 2 at 3.27 Å)", "Zr2": "8 Ru (4 at 2.81 and 4 at 2.83 Å) and 6 Zr (5 at 3.26 and 1 at 3.27 Å)", "Zr3": "4 Ru at 2.83 Å, 4 Nb at 2.98 Å and 6 Zr (5 at 3.26 and 1 at 3.78 Å)", "Nb": "8 Zr at 2.98 Å and 4 Nb at 3.26 Å", "Ru1": "8 Zr (4 at 2.82 and 4 at 2.83 Å) and 6 Ru (1 at 3.25 and 5 at 3.26 Å)", "Ru2": "8 Zr (4 at 2.81 and 4 at 2.83 Å) and 5 Ru (1 at 3.25 and 4 at 3.26 Å)"}, "shortest_distances_of_other_pairs_Å": {"Nb–Ru": 3.53}, "lowest_mixture_of_other_formulas": [{"formula": "ZrRu", "space_group": "Pm-3m", "share_of_atoms": 0.8, "formation_energy_eV_per_atom": -0.72, "structure_is_from": "the Materials Project"}, {"formula": "Nb", "share_of_atoms": 0.1}, {"formula": "Zr", "share_of_atoms": 0.1}], "energy_above_that_mixture_meV_per_atom": 26}, "notes_on_the_results": {"notes": ["No lower state came from starting with parallel or opposed spins."]}, "run_times": {"relaxation_and_ground_state": ["The learned potential PET-MAD, first guess at the structure, which DFT may not use (10 atoms): 14 s on 4 vCPUs (AMD EPYC).", "r²SCAN single point, 6 runs (10 atoms): from 7 s (256 k-points, light settings) to 17 s (256 k-points, spin-polarised, light settings) on 4 vCPUs (AMD EPYC), summing to 75 s.", "r²SCAN single point, 4 runs (20 atoms, 128 k-points, spin-polarised, light settings): 12 to 14 s each on 16 vCPUs (AMD EPYC), summing to 53 s.", "r²SCAN relaxation, 2 runs (10 atoms): 8 s (256 k-points, 5 steps) and 8 s (484 k-points, 4 steps) on 16 vCPUs (AMD EPYC).", "r²SCAN single point with band energies (10 atoms, 288 k-points, bands at 141 k-points): 10 s on 16 vCPUs (AMD EPYC).", "Together these used 27 vCPU-minutes."]}}